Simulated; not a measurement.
{"formula": "IrGa", "space_group": "C2/m", "property": "relaxed structure and formation energy", "method": {"name": "r²SCAN", "program": "our DFT code", "known_error": "On alloys and other crystals with few anions or none in our tests, it missed measured formation enthalpies by 0.05 eV per atom and volumes by 1.5% on average. Its competing phases and elements may have used any of our builds. Put on one zero, their energies agreed within 0.13 meV per atom in nine of ten, but about one magnetic run in fifty ended in another state."}, "notes": ["A learned potential took the relaxation's first steps, and DFT finished it. No distortion of lower symmetry was looked for, except any that an order of spins or orbitals brings, so the crystal may be unstable against one.", "The values with spin–orbit coupling rest on a further run, with no atom moved. All the others leave it out. In our tests on six compounds, our DFT code and VASP differed by 0.01 eV per atom on average in the coupling's effect on the formation energy.", "The hull is built from a list of measured and predicted phases of these elements, in the same method. Most of those were relaxed by a learned potential and then loosely by DFT, which in a few left the potential's cell as it was.", "In our tests the cohesive energies of 22 transition metals missed by 0.4 eV per atom on average, and a compound carries its elements' errors in proportion.", "The states at the Fermi level are averaged over about 0.1 eV.", "The formation energy is relative to fcc Ir and α-Ga."], "caution": "Some of these results are doubtful; see the notes after them.", "values": {"formation_energy_eV_per_atom": -0.375, "energy_above_hull_meV_per_atom": 66, "cohesive_energy_eV_per_atom": 5.36, "band_gap_eV": 0.0, "states_at_fermi_level_per_eV_per_atom": 0.67, "unenhanced_sommerfeld_coefficient_mJ_per_K2_per_mol_of_atoms": 1.58, "density_g_per_cm3": 15.34, "volume_Å3_per_atom": 14.18, "magnetic_order": "none", "formation_energy_with_spin_orbit_eV_per_atom": -0.353, "band_gap_with_spin_orbit_eV": 0.0, "states_at_fermi_level_with_spin_orbit_per_eV_per_atom": 0.62, "dimensions_of_bonding": 3, "is_polar": false, "nearest_neighbours_Å": {"Ir–Ga": 2.56}, "neighbours": {"Ir": "7 Ga at 2.56 to 2.66 Å and 5 Ir (4 at 2.91 and 1 at 2.92 Å)", "Ga": "7 Ir at 2.56 to 2.66 Å and 5 Ga (3 at 2.91 and 2 at 2.94 Å)"}, "lowest_mixture_of_other_formulas": [{"formula": "Ir5Ga6", "space_group": "Immm", "share_of_atoms": 0.917, "formation_energy_eV_per_atom": -0.451, "structure_is_from": "Alexandria"}, {"formula": "Ir", "share_of_atoms": 0.083}], "energy_above_that_mixture_meV_per_atom": 39}, "measured": ["Measured on IrGa (Pm-3m): formation enthalpy -86.6 kJ/mol (298 K, direct synthesis calorimetry).", "Measured on IrGa (Pm-3m): formation enthalpy -86.6 kJ/mol, or -0.4488 eV/atom (298 K, direct synthesis calorimetry).", "Measured on GaIr (Pm-3m): volume 13.55 Å³/atom (diffraction)."], "structure": {"cell": {"a": 9.315, "b": 2.905, "c": 4.382, "beta": 106.94}, "sites": [["Ir", "4i", 0.1228, 0, 0.2958], ["Ga", "4i", 0.381, 0, 0.1992]], "relaxed_in": "r²SCAN", "before_relaxation": {"source": "a calculated one from the Alexandria database", "space_group": "C2/m", "cell": {"a": 9.439, "b": 2.927, "c": 4.436, "beta": 107.61}, "sites": [["Ir", "4i", 0.1233, 0, 0.2952], ["Ga", "4i", 0.3804, 0, 0.1998]]}}, "notes_on_the_results": {"notes": ["The crystal lies 66 meV per atom above another structure of this formula, one built by analogy with a form of ZrIr, in space group C2/m too but with its atoms arranged differently. That structure has a formation energy of −0.441 eV per atom and 14.0 Å³ per atom, and is listed with 8 atoms in its primitive cell. On its own mesh of k-points, that structure's gap is zero in r²SCAN.", "Another structure of this formula, a measured one (COD 1523837) in space group Pm-3m, lies 56 meV per atom below the crystal.", "No lower state came from starting with parallel or opposed spins. The first, coarse run had moments, which died in the relaxation."]}, "run_times": {"relaxation_and_ground_state": ["The learned potential PET-MAD, first guess at the structure, which DFT may not use (4 atoms): 14 s on 4 vCPUs (AMD EPYC).", "Our DFT code, r²SCAN single point, 11 runs: from 5 s (4 atoms, 648 k-points, light settings) to 59 s (8 atoms, 300 k-points, spin-polarised, light settings) on 4 vCPUs (Intel Xeon), summing to 2.9 min.", "Our DFT code, r²SCAN single point (8 atoms, 320 k-points, spin-polarised, light settings): 7 s on 16 vCPUs (Intel Xeon).", "Our DFT code, r²SCAN relaxation, 3 runs (4 atoms, 7 steps): from 12 s (800 k-points, spin-polarised) to 41 s (3,920 k-points) on 16 vCPUs (Intel Xeon), summing to 78 s.", "Our DFT code, r²SCAN single point with band energies (4 atoms, 972 k-points, bands at 1,038 k-points): 9 s on 16 vCPUs (Intel Xeon).", "Our DFT code, r²SCAN single point with density of states (4 atoms, 2,646 k-points): 14 s on 16 vCPUs (Intel Xeon).", "Our DFT code, r²SCAN+SOC single point with density of states (4 atoms, 2,646 k-points): 32 s on 16 vCPUs (Intel Xeon).", "Together these used 50 vCPU-minutes."]}}